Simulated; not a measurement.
{"formula": "RbLiHgF6", "space_group": "P312", "property": "band gap", "method": {"name": "HSE06, without phonons or spin–orbit coupling, but for the values that name the coupling", "program": "dft", "known_error": "We have no test on such magnets, and in our tests on 44 magnetic insulators of 3d metals HSE06 missed the measured gap by 0.7 eV on average."}, "notes": ["The least direct gap is taken within one spin.", "HSE06's band edges were sought on its k-mesh, at points where the ground state's bands lie at or near their edges, and where its own levels pointed to a narrower gap. So a place that symmetry doesn't fix is usually taken from those bands, and is only rough.", "That is with the moments along c, and is only an estimate, since a magnet's band edges may be other states in the two methods.", "Coordinates of k are in the reciprocal axes of the conventional cell.", "The remaining notes are on the crystal's structure and ground state.", "r²SCAN can choose the wrong magnetic order, or give one to a crystal that really has none."], "caution": "The crystal's structure or ground state is in some doubt; see the notes after the results.", "structure": {"cell": {"a": 5.401, "c": 6.19}, "sites": [["Rb", "1a", 0, 0, 0], ["Li", "1d", "1/3", "2/3", 0.5], ["Hg", "1f", "2/3", "1/3", 0.5], ["F", "6l", 0.0065, 0.3735, 0.6847]], "relaxed_in": "r²SCAN", "starting_structure": "a calculated one from the Alexandria database"}, "values": {"band_gap_eV": 2.46, "gap_type": "between opposite spins", "valence_top_at": "near k = (0.34, 0.32, 0.19)", "conduction_bottom_at": "near k = (0.66, −0.33, 0.07)", "least_direct_gap_eV": 3.14, "least_direct_gap_at": "near k = (0.66, −0.33, 0.07)", "band_gap_with_spin_orbit_eV": 2.39, "sizes_of_the_largest_moments_within_atomic_spheres_μB": {"Hg": 0.59, "F": 0.24}}, "ground_state": {"method": "r²SCAN", "program": "dft", "energy_above_hull_meV_per_atom": 35, "band_gap_eV": 1.13, "band_gap_with_spin_orbit_eV": 1.07, "magnetic_order": "ferromagnetic", "kind_of_order_is_decided_in_this_method": false}, "notes_on_the_results": {"notes": ["The valence top is in the majority spin, and the conduction bottom in the other.", "At their nearest, the two edges' k-points lie 0.27 Å⁻¹ apart.", "The gap with spin–orbit coupling is HSE06's, less the 0.07 eV that the coupling takes from the gap in r²SCAN on this structure.", "The remaining notes are on the crystal's structure and ground state.", "The magnetic order is undecided, since the lowest states are too close to rank with confidence."]}, "run_times": {"this_property": ["HSE06 single point with band energies (9 atoms, 4×4×4 k-mesh, bands at 3 k-points, spin-polarised): 44 s on 16 vCPUs (Intel Xeon)."]}}